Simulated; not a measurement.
{"formula": "MgTi3V5O16", "space_group": "P1", "property": "Bader charges", "method": {"name": "r²SCAN+U (U = 1.4 eV on Ti and 1 eV on V), with Bader's analysis of the density", "program": "our DFT code", "known_error": "In our tests on over 100 crystals, our DFT code's and VASP's mean charges of an element differed by 0.01 e in the median, and by about 0.3 e at most, in perchlorates, where our DFT code's match a calculation with all the electrons."}, "notes": ["Sites are numbered by element in the order of the structure's list, and are given only where an element's atoms differ by 0.05 e or more.", "A Bader charge is not an oxidation state: in a salt it's usually smaller, and in an alloy it also counts how the atoms share the space.", "Our own script averages the atoms' charges, and gives any maximum of the density on a bond between two like atoms of a non-metal or metalloid to those atoms.", "The remaining notes are on the crystal's structure and ground state.", "In our tests on oxides, the gap in r²SCAN with a U missed measured ones by 0.5 eV on average, and was about as often too wide as too narrow.", "r²SCAN+U can choose the wrong magnetic order, or give one to a crystal that really has none."], "structure": {"cell": {"a": 5.813, "b": 5.831, "c": 9.103, "alpha": 87.28, "beta": 86.78, "gamma": 61.32}, "sites": [["Mg", "1a", 0.002, -0.0009, -0.0014], ["Ti", "1a", 0.0241, 0.0286, 0.6836], ["Ti", "1a", 0.3781, 0.8358, 0.2385], ["Ti", "1a", 0.8442, 0.3388, 0.255], ["V", "1a", 0.035, 0.5224, 0.7454], ["V", "1a", 0.342, 0.3464, 0.2359], ["V", "1a", 0.518, 0.0344, 0.7467], ["V", "1a", 0.5283, 0.5228, 0.9612], ["V", "1a", 0.8347, 0.8321, 0.4594], ["O", "1a", 0.0062, 0.0002, 0.355], ["O", "1a", 0.1468, 0.7058, 0.6006], ["O", "1a", 0.1695, 0.1639, 0.1295], ["O", "1a", 0.208, 0.2092, 0.6268], ["O", "1a", 0.2289, 0.6647, 0.1026], ["O", "1a", 0.3468, 0.8772, 0.842], ["O", "1a", 0.3617, 0.3692, 0.8389], ["O", "1a", 0.5071, 0.5141, 0.3482], ["O", "1a", 0.5228, 0.0039, 0.3443], ["O", "1a", 0.6676, 0.6601, 0.1091], ["O", "1a", 0.674, 0.2218, 0.11], ["O", "1a", 0.7058, 0.1481, 0.6008], ["O", "1a", 0.7135, 0.7173, 0.6147], ["O", "1a", 0.8682, 0.873, 0.8391], ["O", "1a", 0.8679, 0.3514, 0.8413], ["O", "1a", 0.9968, 0.5205, 0.3441]], "relaxed_in": "r²SCAN+U (U = 1.4 eV on Ti and 1 eV on V)", "starting_structure": "a calculated one from the Alexandria database"}, "values": {"mean_charges_e": {"Mg": 1.76, "Ti": 2.32, "V": 2.11, "O": -1.21}, "charges_of_unlike_sites_e": {"V1": 2.18, "V2": 1.98, "V3": 2.19, "V4": 2.0, "V5": 2.22, "O1": -1.22, "O2": -1.1, "O3": -1.32, "O4": -1.13, "O5": -1.33, "O6": -1.24, "O7": -1.15, "O8": -1.17, "O9": -1.19, "O10": -1.17, "O11": -1.33, "O12": -1.11, "O13": -1.09, "O14": -1.3, "O15": -1.26, "O16": -1.19}, "mean_basin_volumes_Å3": {"Mg": 4.6, "Ti": 7.0, "V": 7.4, "O": 13.0}}, "ground_state": {"method": "r²SCAN+U", "program": "our DFT code", "energy_above_hull_meV_per_atom": 106, "magnetic_order": "ferromagnetic"}, "run_times": {"this_property": ["Our DFT code, r²SCAN+U single point with Bader charges (25 atoms, 168 k-points, spin-polarised): 2.6 min on 16 vCPUs (Intel Xeon)."]}}